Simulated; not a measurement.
{"formula": "ScIr3B2", "space_group": "P6/mmm", "property": "orbital make-up of the electronic states", "method": {"name": "r²SCAN, with Löwdin's projections of the states", "program": "our DFT code", "known_error": "In our tests on 61 crystals, our DFT code and VASP agreed within 0.05 eV on a centre and 1 point on a share nine times in ten, but another choice of orbitals often changes a share by 10 to 60% of itself, and typically moves a centre by 0.1 eV, or by 0.3 for an early metal's d and 0.7 for a metal's p."}, "notes": ["Our DFT code projects the states on free atoms' orbitals, made orthogonal by Löwdin's method, and our own script averages over energy, so counts and shares are approximate.", "A shell's centre is the mean energy of the middle 80% of its filled states, over all its element's atoms, and its marks are the means around their 10% and 90% points. Its count includes its share of the bonds, so a formally empty shell has one too.", "Energies are from the Fermi level, and states are counted down to −12 eV, or −17 for Sc 3d and B 2p. A shell may have gaps between its marks, so its centre is a mean and needn't be a level. Weight in a distant band can pull a mark far out, and the centre too.", "Densities of states are of both spins, and are converged to about 5%, except beside narrow peaks and in dips. Those at the Fermi level are averaged over about 0.1 eV, so beside a steep edge they take in its tail.", "The rest of the states lies in shells that aren't named, such as most elements' outer s, or in no orbital, as between the atoms. Most metals' empty p shells aren't projected on, so their neighbours' counts and shares take in part of that weight.", "The d shell of Sc is wide enough to take in part of the neighbours' states, so its weight in the filled states and at the Fermi level can be too high.", "These states are calculated without spin–orbit coupling, which would split Ir 5d.", "The remaining notes are on the crystal's structure and ground state.", "r²SCAN can give a metal moments that are too large, or that the real one lacks, and can choose the wrong order."], "caution": "The crystal's structure or ground state is in some doubt; see the notes after the results.", "structure": {"cell": {"a": 5.539, "c": 2.903}, "sites": [["Sc", "1a", 0, 0, 0], ["Ir", "3g", 0.5, 0, 0.5], ["B", "2c", "1/3", "2/3", 0]], "relaxed_in": "r²SCAN", "starting_structure": "a calculated one from the Materials Project"}, "values": {"filled_shells": {"Sc 3d": {"electrons_per_atom": 1.8, "centre_eV": -2.45, "lower_mark_eV": -5.9, "upper_mark_eV": -0.4}, "Ir 5d": {"electrons_per_atom": 7.8, "centre_eV": -4.18, "lower_mark_eV": -7.6, "upper_mark_eV": -1.7}, "B 2p": {"electrons_per_atom": 2.6, "centre_eV": -5.74, "lower_mark_eV": -8.7, "upper_mark_eV": -2.1}}, "states_at_the_fermi_level_per_eV_per_atom": 0.15, "mean_states_per_eV_per_atom_in_ranges_from_the_fermi_level": {"−1.5 to 0 eV": 0.3, "−0.3 to 0 eV": 0.19, "0 to 0.3 eV": 0.15, "0 to 1.5 eV": 0.53}, "shares_at_the_fermi_level_percent": {"Ir 5d": 40, "Sc 3d": 37, "B 2p": 10, "the rest": 13}, "states_at_the_fermi_level_per_eV_per_atom_of_its_element": {"Sc 3d": 0.33, "Ir 5d": 0.12, "B 2p": 0.043}}, "ground_state": {"method": "r²SCAN", "program": "our DFT code", "energy_above_hull_meV_per_atom": 57, "magnetic_order": "antiferromagnetic", "kind_of_order_is_decided_in_this_method": false}, "notes_on_the_results": {"notes": ["Within 1.5 eV of the Fermi level the density of states, per eV and atom and averaged over about 0.1 eV, is highest (0.97) at the upper end of that range. Within 1.5 eV of the Fermi level it is lowest (0.14) at +0.10 eV.", "The remaining notes are on the crystal's structure and ground state.", "The magnetic order is undecided, since the lowest states are too close to rank with confidence."]}, "run_times": {"this_property": ["Our DFT code, r²SCAN single point with density of states (12 atoms, 336 k-points, 1,932-point k-mesh for the density of states, spin-polarised): 54 s on 16 vCPUs (AMD EPYC)."]}}